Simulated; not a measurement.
{"film": "amorphous In–Ga–Zn oxide (In:Ga:Zn = 2:3:1)", "defect": "one added H", "method": "Plane-wave PAW DFT in VASP 6.6.1, with the potentials In_d, Ga_d_GW, Zn, O and H, at 450 eV, in a periodic amorphous cell of about 72 metal atoms, made self-consistent at the one k-point (¼, ¼, ¼). Each run begins with a rough one in PBEsol, which in a charged cell gives a BRMIX warning, as it starts from neutral atoms. Every run is a single point at a structure that r²SCAN relaxed in our DFT code, in a cell that a learned potential had quenched. A defect's structure is a minimum from a search about one site. It needn't be the lowest there, nor its charge the stable one. The cell has one defect for about 100 O, and a uniform background cancels any charge. Its O are matched to the perfect film's by the least movement, which also names any vacant site, and a distance from the defect is from the nearest of that site and its H. r²SCAN and LAK are meta-GGAs, and HSE06 is a screened hybrid. A shift is a core electron's binding energy, as XPS sees it, less its element's mean in the perfect cell. An initial-state shift has no hole, and is that of the depth of r²SCAN's 1s level, for the metals too. A shift with the hole comes from the cost in total energy of taking an electron from one atom's O 1s, In 3d, Ga 2p or Zn 2p shell and out of the cell, while the valence electrons relax, without spin, and the atoms and the other core electrons are held. That cost less the 1s level's depth is set against its mean over eight O, or two atoms of that metal, drawn at random from the perfect cell, and the difference is added to the initial-state shift. A defect's cell is aligned with the perfect one on the levels of the half of the atoms that lie furthest from the defect. The atoms described are any hydroxyl's O, the nearest metal to any H on metal and, where electrons are trapped, the nearby metal or pair of metals whose spheres gain most s electrons in r²SCAN. Beside an H, those must also match the metals that hold the electrons in our DFT code. If that leaves no O or no metal, the most changed one is added, which is that within 4 Å whose 1s level the defect moves most, up or down. In, Ga and Zn count as bonded to O within 2.65, 2.35 and 2.5 Å, and to H within 2.45, 2.2 and 2.25, and H to O within 1.3.", "film's_making": "The film is modelled by 8 cubic, periodic and stoichiometric cells of 174 atoms, with no surface and no hydrogen of their own. A learned potential cooled each from a melt, at 10 K/ps from 1,900 to 700 K, at no pressure. r²SCAN relaxed the cells to zero pressure, though a cube keeps a shear stress of about 1 GPa, and aged them: it put a vacancy (neutral, and +2) or a proton at each O, or a hydride beside each metal atom, relaxed, undid that and relaxed again, and kept any form that was over 0.04 eV lower with no O–O or metal–metal bond. A wider search can still find lower ones. A sputtered or ALD film isn't made so, and its structure may differ.", "known_errors": "An initial-state shift can have the wrong sign beside a defect: in our first 450 or so defects, r²SCAN's hole added 0.4 to 1.0 eV at a hydroxyl, and took 0.3 to 1.0 eV from a metal with trapped electrons, 0.2 ± 0.1 from a hydride's metal and 0.1 ± 0.2 from an O beside a vacancy. Beside a charged defect that was alone, with no free carriers, the shifts would be roughly 0.2 eV higher for each positive charge and lower for each negative one, which can be 100% of them, and that isn't added. The few drawn atoms leave the zero of the shifts with a hole unsure by about 0.04 eV, or 8% of a shift of 0.5 eV. In five defects' cells, a cutoff of 600 eV or four k-points moved r²SCAN's shifts by at most 0.01 eV, or 2% of their mean size. Between gases, such shifts were within about 5% of those of PySCF with all electrons, though each metal had only two or three gases. No larger cell was tried, and no second code has repeated a film.", "lab_check": "Against hydroxyls' measured O 1s shifts in eight crystalline hydroxides and oxyhydroxides, r²SCAN's were 14% (0.16 eV) off on average, mostly too small, which passes our bar of 25%. LAK's and HSE06's were 12% off. In amorphous InGaZnO₄, ZnGa₂O₄ and ZnAl₂O₄, seven separations of O 1s from a metal's line, less the same in that metal's own oxide, were 92% (0.23 eV) off in r²SCAN, which misses that bar, though the sources themselves scatter by 0.1 to 0.3 eV. The shifts of metal–metal bonds in GaSe and InSe had the right sign and were 33% too small, but are too few for a test. No shift at a vacancy or a hydride was checked.", "series": "XPS shifts: added H atoms in amorphous In–Ga–Zn oxide (In:Ga:Zn = 2:3:1)", "cell": {"name": "cell 8, site 117", "atoms_with_no_defect": "In24 Ga36 Zn12 O102", "side_Å": 12.92, "film's_density_g/cm³": 5.81}, "charge": "−1", "hydrogen_is": "a hydroxyl", "atoms_within_4_Å_of_the_defect_or_described_below,_by_their_numbers_in_this_cell,_xyz_in_Å": "H 174: 0.00 0.00 0.00; O 163: -0.53 -0.85 0.02; O 122: 0.97 1.07 0.82; Zn 64: -0.04 -0.50 2.11; In 7: 1.29 -2.00 -0.45; In 14: -0.58 2.41 0.78; In 6: -2.67 -0.42 -0.64; O 117: -2.17 1.80 -0.50; O 172: -1.34 1.03 2.34; O 93: 1.78 -1.77 1.65; O 142: 0.24 2.53 -1.71; O 116: -2.09 0.12 -2.52; Ga 57: -1.22 1.77 -2.55; O 91: 1.86 -0.36 -2.98; O 160: -3.34 -0.61 1.29; O 89: 3.16 1.33 -1.24; In 21: 2.15 1.91 2.31; O 113: -2.38 -2.61 -1.28; O 88: 1.20 0.31 3.56; O 135: 0.34 -3.82 0.05; In 17: 1.90 1.76 -2.93; O 82: -1.40 -1.67 3.26", "about_this_form": ["Its H is bonded as at charge +1, and metals nearby trap the two further electrons. Except in Ga-rich films with no In, such forms nearly always lie over their site's form at +1 in HSE06, even with the Fermi level at the conduction edge."], "atoms": [{"line": "O 1s of atom 163", "is": "a hydroxyl's O", "neighbours_(and_how_many_O_each_metal_has)": "Zn at 2.18 Å (6 O), In at 2.20 Å (3 O), In at 2.28 Å (6 O); H at 1.001 Å", "from_the_defect_Å": 1.0, "in_the_perfect_film": "In at 2.06 Å (5 O), Ga at 2.08 Å (5 O), Zn at 2.09 Å (5 O), In at 2.22 Å (6 O)", "moved_from_there_Å": 0.71, "initial-state_shift_in_r²SCAN_eV": 0.63, "of_which_the_change_from_the_perfect_film_eV": 0.8, "shift_with_the_hole_eV": {"r²SCAN": 0.82, "LAK": 0.93, "HSE06": 0.81}}, {"line": "In 3d of atom 7", "is": "a metal with a share of the trapped electrons", "neighbours": "O at 2.11, 2.17 and 2.20 Å; nearest metal In at 2.98 Å", "from_the_defect_Å": 2.42, "in_the_perfect_film": "O at 2.01, 2.06, 2.08, 2.16 and 2.58 Å; nearest metal Zn at 2.79 Å", "moved_from_there_Å": 0.99, "s_electrons_gained_in_r²SCAN": 0.21, "initial-state_shift_in_r²SCAN_eV": 0.34, "of_which_the_change_from_the_perfect_film_eV": 0.38, "shift_with_the_hole_eV": {"r²SCAN": -0.26, "LAK": -0.22, "HSE06": -0.28}}], "other_atoms_within_4_Å": {"columns": "the atom (and its neighbours), its distance from the defect in Å, its initial-state shift in r²SCAN, and the change in that from the perfect film, in eV", "rows": ["O 122 (In2Zn, was In3) 1.66 -1.05 -0.51", "Zn 64 (6 O, was 5 O) 2.17 -0.15 -0.10", "In 14 (7 O) 2.60 -0.21 -0.11", "In 6 (6 O) 2.78 0.30 0.32", "O 117 (In2Ga2) 2.87 0.11 -0.10", "O 172 (In2GaZn) 2.88 -0.09 0.01", "O 93 (InGa2Zn) 3.00 -0.27 0.05", "O 142 (In2Ga2) 3.06 0.10 0.12", "O 116 (InGa2Zn) 3.27 0.06 0.10", "Ga 57 (5 O) 3.34 0.02 -0.09", "O 91 (In2Ga, was In3) 3.53 -0.68 -0.77", "O 160 (InGa2) 3.63 0.28 0.26", "O 89 (In2Ga) 3.65 -0.31 -0.46", "In 21 (6 O) 3.69 -0.17 -0.16", "O 113 (InGa2) 3.76 0.24 0.62", "O 88 (In2GaZn) 3.77 -0.12 -0.05", "O 135 (InGa2) 3.84 0.03 0.53", "In 17 (6 O) 3.91 -0.09 -0.26", "O 82 (InGa2Zn) 3.92 0.18 0.00"]}, "initial-state_shifts_in_r²SCAN_of_the_cell's_101_O_other_than_a_hydroxyl's": {"mean_change_from_the_perfect_film_of_the_13_within_4_Å_eV": -0.02, "greatest_eV": {"here": 0.75, "at_the_same_sites_in_the_perfect_film": 0.98}, "number_over_+0.8_eV": {"here": 0, "at_the_same_sites_in_the_perfect_film": 3}}, "rough_addition_to_the_shifts_beside_the_defect_if_it_were_alone,_with_no_background_or_free_carriers,_as_a_point_charge_in_the_film's_calculated_static_permittivity_eV": -0.2, "mean_seconds_for_one_hole_on_16_vCPUs,_with_the_last_two_starting_from_r²SCAN's_orbitals": {"the start in PBEsol": 273, "r²SCAN": 409, "LAK": 554, "HSE06": 3016}, "run_times": ["r²SCAN ground state, with core levels and field gradients, in VASP, 2 runs (174 to 175 atoms): 685 to 953 s each on 16 vCPUs (AMD EPYC, Intel Xeon).", "single points with a core hole in r²SCAN, then LAK, then HSE06, in VASP, 2 runs (175 atoms): 3,299 to 5,212 s each on 16 vCPUs (AMD EPYC).", "LAK ground state, with core levels and field gradients, in VASP (175 atoms): 713 s on 16 vCPUs (Intel Xeon).", "HSE06 ground state, with core levels and field gradients, in VASP (175 atoms): 2,627 s on 16 vCPUs (AMD EPYC)."]}